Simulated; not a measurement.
{"formula": "BaYAgSe3", "space_group": "Cmcm", "property": "point defect", "of": {"defect": "Ag vacancy"}, "method": {"name": "DD-RSH-CAM supercell at one k-point, with the atoms held where r²SCAN+rVV10 left them after a search in PBEsol, and corrected for its size", "program": "VASP 6.6.1, with our DFT code for the band gap and the permittivities, and pydefect 0.10.1 for the correction", "known_error": "This sort of defect wasn't checked systematically, but donors' levels deeper than 0.1 eV were 0.4 eV from measured ones on average, and anion vacancies' 0.2 eV."}, "notes": ["Charges from +1 to −1 were calculated, in a supercell of 48 atoms whose images lie 9.5 Å apart. There, at one mean-value k-point, away from Γ, VASP relaxed six defect structures with PBEsol, and then, with r²SCAN+rVV10, the best at each charge that the defect held. A relaxation stops, often at its first step in the second functional, once it is predicted to gain under 4 meV more in the first or 8 meV in the second, and that gain is counted. One that runs out of steps may have up to 50 meV left. The size correction (after Kumagai and Oba) uses a static permittivity of 12.8 to 16.5 by axis.", "A shallow level's depth isn't the hybrid's own, since the model takes its mass and permittivity from the study in r²SCAN.", "The remaining notes are on the crystal's structure and ground state.", "r²SCAN+rVV10 puts Cu's and Ag's filled d levels too high, so such a compound's gap is typically 0.6 to 1.1 eV too narrow, and can close."], "caution": "Some of these results are doubtful; see the notes after them.", "structure": {"cell": {"a": 4.253, "b": 14.098, "c": 10.678}, "sites": [["Ag", "4c", 0, 0.4682, 0.25], ["Ba", "4c", 0, 0.7503, 0.25], ["Y", "4a", 0, 0, 0], ["Se", "4c", 0, 0.0787, 0.25], ["Se", "8f", 0, 0.3629, 0.0494]], "relaxed_in": "r²SCAN+rVV10", "starting_structure": "a measured one from the Crystallography Open Database"}, "values": {"host_band_gap_eV": 2.39, "stable_charges": [0, -1], "transition_levels": [{"charges": "0/-1", "above_valence_band_eV": 0.03, "below_conduction_band_eV": 2.36, "kind": "shallow acceptor"}]}, "ground_state": {"method": "r²SCAN+rVV10", "program": "our DFT code", "energy_above_hull_meV_per_atom": 0, "magnetic_order": "none"}, "notes_on_the_results": {"notes": ["VASP then ran DD-RSH-CAM on two of the defect's structures and on the perfect cell, with the atoms held. Those are the states that were stable in r²SCAN or might become so, and the hybrid hasn't tested any other charge. The valence-band top is the perfect cell's highest level, moved by r²SCAN's step from its k-point to the true top, and the gap of 2.4 eV is DD-RSH-CAM's by our DFT code. DD-RSH-CAM's share of exact exchange falls from 100% at short range to 15% at long range, which is the inverse of the crystal's electronic permittivity, and is half way between at 0.4 Å.", "As the Fermi level rises through the gap, the defect's charge goes from 0 to −1. (0/−1) is shallow: no deeper state of its hole was found, and a hydrogen-like model with a calculated band mass of 0.52 free-electron masses binds it by roughly 0.031 eV. No positive state was found to be stable in the gap.", "Counting from the valence-band top, the study from r²SCAN+rVV10's energies, in HSE06's gap of 2.1 eV, has (0/−1) shallow, about 0.031 eV from the valence-band top by a hydrogen-like model.", "At a charge of −1, its 4 nearest Se (at first 2.61 to 2.64 Å away) move about 0.1 Å inwards.", "In DD-RSH-CAM some of the charge is in a band at a charge of 0, so that state is left out.", "These further numbers aren't settled. A state at a charge of 0 isn't counted, since some of the charge is in a band. If it is counted, then by DD-RSH-CAM's own states, at 0 and −1, (0/−1) lies 0.13 eV above the valence-band top. The energy of so spread a hole depends on the cell. At its one k-point, the perfect crystal's highest filled level lies 0.24 eV below the valence-band top, and the hole gains up to 0.25 eV by exchange with itself."]}, "run_times": {"this_property": ["Our DFT code, r²SCAN DFPT permittivity and Born charges with their ground state (12 atoms, 81 k-points, further k-points of its own for the field's response): 58 s on 16 vCPUs (AMD EPYC).", "Our DFT code, RPA@r²SCAN dielectric matrix at one q-point with its ground state (12 atoms, 3 k-points, 1,335 empty bands, 150 eV screening cutoff): 35 s on 16 vCPUs (AMD EPYC).", "Our DFT code, DD-RSH-CAM single point (12 atoms, 48 k-points): 3.0 min on 16 vCPUs (AMD EPYC).", "Our DFT code, r²SCAN single point, 2 runs (12 atoms): 15 s (48 k-points) and 25 s (144 k-points) on 4 vCPUs (AMD EPYC).", "Our DFT code, r²SCAN single point with band energies (12 atoms, 48 k-points, bands at 52 k-points): 10 s on 16 vCPUs (AMD EPYC).", "Our DFT code, r²SCAN single point with band energies, 2 runs (12 atoms): 11 s (48 k-points, bands at 8 k-points) and 13 s (81 k-points, bands at 4 k-points) on 4 vCPUs (AMD EPYC).", "Our DFT code, HSE06 single point (12 atoms, 48 k-points): 1.8 min on 16 vCPUs (AMD EPYC).", "Our DFT code, r²SCAN DFPT Γ-point phonons, permittivity and Born charges with their ground state (12 atoms, 81 k-points, further k-points of its own for the field's response): 76 s on 16 vCPUs (AMD EPYC).", "pydefect, finite-size charge corrections, 6 runs: 2 to 3 s each on 4 vCPUs, summing to 14 s.", "Its runs, timed or not, include those on the perfect crystal, and the semilocal search for the defect's structures."]}}